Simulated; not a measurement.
{"formula": "KNa2P3O9", "space_group": "P-1", "property": "band gap under pressure", "method": {"name": "r²SCAN, from cells of slightly less and more volume with the shape and atoms relaxed, at 0 K", "program": "dft", "known_error": "In our tests of r²SCAN on nine mostly stiff crystals without moments, the gap's dE/d ln V was on average 1.0 eV from the measured one and its dE/dP 7 meV per GPa, though a soft crystal's error per GPa can be many times that."}, "notes": ["The remaining notes are on the crystal's structure and ground state.", "The gap in r²SCAN is typically 20 to 30% too narrow, by our tests."], "values": {"gap_slope_with_pressure_meV_per_GPa": 86.6, "gap_slope_with_log_volume_eV": -2.86, "least_direct_gap_slope_with_log_volume_eV": -2.95, "hydrostatic_bulk_modulus_GPa": 33.0}, "structure": {"cell": {"a": 6.728, "b": 6.878, "c": 9.449, "alpha": 86.91, "beta": 70.04, "gamma": 75.55}, "sites": [["K", "2i", 0.1588, 0.4648, 0.1628], ["Na", "2i", 0.2274, 0.9273, 0.8294], ["Na", "2i", 0.2851, 0.2166, 0.4869], ["P", "2i", 0.237, 0.7448, 0.4763], ["P", "2i", 0.2931, 0.9547, 0.1942], ["P", "2i", 0.3746, 0.3877, 0.7811], ["O", "2i", 0.0623, 0.6496, 0.5671], ["O", "2i", 0.1492, 0.8723, 0.3503], ["O", "2i", 0.1576, 0.0042, 0.0963], ["O", "2i", 0.248, 0.2659, 0.7386], ["O", "2i", 0.2583, 0.5785, 0.8697], ["O", "2i", 0.3326, 0.867, 0.548], ["O", "2i", 0.3943, 0.1067, 0.2294], ["O", "2i", 0.4317, 0.5682, 0.3662], ["O", "2i", 0.479, 0.7483, 0.1264]], "relaxed_in": "r²SCAN", "starting_structure": "a measured one from the Crystallography Open Database"}, "ground_state": {"method": "r²SCAN", "program": "dft", "energy_above_hull_meV_per_atom": 1, "band_gap_eV": 6.03, "magnetic_order": "none"}, "notes_on_the_results": {"notes": ["With 2% less and more volume (steps of 0.02 in ln V), and the shape and atoms relaxed, the pressure changes by +0.71 and −0.61 GPa, which is a bulk modulus of 33.0 GPa. Each 1% of volume changes a by 0.24%, b by 0.50% and c by 0.23%, and the angles too.", "The r²SCAN gap changes by +58 meV when squeezed and by −56 meV when stretched, so dE/d ln V is −2.86 eV and dE/dP is 86.6 meV per GPa.", "The least direct gap changes by +60 meV when squeezed and by −58 meV when stretched, so its dE/d ln V is −2.95 eV and its dE/dP is 89.2 meV per GPa."]}, "run_times": {"this_property": ["r²SCAN relaxation in a fixed cell, 9 runs (30 atoms, 120 k-points): from 38 s (4 steps) to 1.7 min (7 steps) on 16 vCPUs, summing to 8.9 min.", "r²SCAN single point with band energies, 3 runs (30 atoms, 24 k-points, bands at 76 k-points): 16 to 18 s each on 16 vCPUs (AMD EPYC), summing to 52 s.", "Together these used 2.6 vCPU-hours."]}}